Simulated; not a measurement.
{"formula": "SF6", "space_group": "C2/m", "property": "point defect", "of": {"defect": "F vacancy", "site": ["F", "4i", 0.0705, 0, 0.2917]}, "method": {"name": "r²SCAN+rVV10 supercell at one k-point, searched from several starting structures in PBEsol, corrected for its size, and set against HSE06's band edges", "program": "VASP 6.6.1, with our DFT code for the band edges and the permittivity, and pydefect 0.10.1 for the correction", "known_error": "Seven anion vacancies' levels were 0.6 eV from measured ones on average; formation energies were 0.5 eV off for Schottky and Frenkel pairs, nearly all in halides, and a like calculation of neutral oxygen vacancies was 0.8 eV off."}, "notes": ["The remaining notes are on the crystal's structure and ground state.", "In a crystal of molecules, the gap in r²SCAN+rVV10 was typically 35 to 45% narrower than by G₀W₀ in our tests."], "caution": "Some of these results are doubtful; see the notes after them.", "values": {"host_band_gap_eV": 9.19, "stable_charges": [1, 0, -1], "transition_levels": [{"charges": "+1/0", "above_valence_band_eV": 3.19, "below_conduction_band_eV": 6.0}, {"charges": "0/-1", "above_valence_band_eV": 6.62, "below_conduction_band_eV": 2.57}], "formation_energy_with_fermi_level_at_valence_band_top_eV": {"+1": -1.97, "0": 1.22, "-1": 7.84}, "formation_energy_with_fermi_level_in_mid_gap_eV": 1.22, "growth_for_these_energies": {"favours_the_defect": "most", "chemical_potentials_from_elements_at_0_K_eV": {"F": -2.29}, "in_equilibrium_with": ["elemental S"]}, "opposite_growth": {"chemical_potentials_from_elements_at_0_K_eV": {"F": -1.09}, "in_equilibrium_with": ["F₂ gas at 1000 K and 1 bar"], "adds_to_formation_energy_eV": 1.2}, "unpaired_electrons": {"+1": 0, "0": 1, "-1": 0}, "capture_of_a_carrier": {"charge_before": 1, "captures": "electron", "zero_phonon_line_eV": 6.0, "relaxation_energy_eV": 2.44, "mean_phonon_energy_meV": 86, "huang_rhys_factor": 28.4, "classical_barrier_to_nonradiative_capture_eV": 1.3, "emission_peak_if_radiative_eV": 3.56, "emission_width_at_300_K_eV": 1.12}}, "structure": {"cell": {"a": 13.445, "b": 7.991, "c": 4.643, "beta": 95.78}, "sites": [["S", "2a", 0, 0, 0], ["S", "4i", 0.3319, 0, 0.42], ["F", "4i", 0.0705, 0, 0.2917], ["F", "4i", 0.2533, 0, 0.6493], ["F", "4i", 0.4104, 0, 0.1906], ["F", "8j", 0.0666, 0.1393, 0.876], ["F", "8j", 0.1063, 0.3607, 0.4019], ["F", "8j", 0.23, 0.3607, 0.7584]], "relaxed_in": "r²SCAN+rVV10", "starting_structure": "a measured one from the Crystallography Open Database"}, "ground_state": {"method": "r²SCAN+rVV10", "program": "our DFT code", "energy_above_hull_meV_per_atom": 0, "magnetic_order": "none"}, "notes_on_the_results": {"notes": ["Charges from +1 to −1 were calculated, in a supercell of 126 atoms whose images lie 11.6 Å apart. There, at one k-point, VASP relaxed seven defect structures with PBEsol, and then, with r²SCAN+rVV10, the best at each charge that the defect held. A relaxation stops, often at its first step in the second functional, once it is predicted to gain under 4 meV more in the first or 8 meV in the second, and that gain is counted. One that runs out of steps may have up to 50 meV left. The size correction (after Kumagai and Oba) uses a static permittivity of 2.5. Of the six sites that F has, only three were calculated.", "Aligned by the mean electrostatic potential, HSE06's valence-band top lies 1.23 eV below r²SCAN+rVV10's, and its conduction-band bottom 0.72 eV above r²SCAN+rVV10's, whose gap is 7.25 eV with the supercell's settings. Unless it is said below, a deep level stays put while those edges move, so its depth changes by that edge's shift.", "At a charge of +1, its nearest S (at first 1.57 Å away) moves about 0.2 Å outwards. At a charge of 0, with one unpaired electron and 99% of the atoms' spin on one S and four F, its nearest S (at first 1.57 Å away) moves by under 0.05 Å on average. At a charge of −1, its nearest S (at first 1.57 Å away) moves about 0.15 Å inwards.", "At a charge of +1 the defect can capture an electron from the conduction-band bottom, which frees 6.00 eV. The atoms then move, by 2.1 amu^½ Å in mass-weighted distance, and give 2.44 eV to phonons, so the emission peaks at 3.56 eV. Of that relaxation, 0.22 eV is the correction for the cell's size, mostly for the ions' polarisation beyond it. The motion and its forces are only those within the cell. By the forces that set off that motion, the phonons' mean energy is 86 meV, and so the Huang–Rhys factor is 28. That makes the band 1.08 eV wide at half its height in the cold, and 1.12 eV at 300 K. The two states' parabolas cross 1.3 eV up, which is the classical barrier to capture without light. Any error in HSE06's gap passes into these energies. Stiff modes rule the phonons' mean energy, so the Huang–Rhys factor is a lower bound. The electron is taken from its band's edge, though by this method it first traps itself in this crystal, by 1.73 eV, which would lower the zero-phonon line by as much. In our tests in GaN, this method's emission peaks were 0.15 to 0.9 eV too low.", "It didn't settle on every site, so a lower one may have been missed.", "F₂ is taken as no richer than at 1000 K and 1 bar, and all else is at 0 K. With the Fermi level less than 1.97 eV above the valence-band top, or less than 1.35 eV below the conduction-band bottom, its energy is below zero, so it would form until it had pushed the Fermi level back.", "HSE06 often makes so wide a gap too narrow, by a few tenths of an eV or, in the widest, by over 2 eV, so levels may lie further from one edge or both than is given, and one just inside the true gap may be missed. The edges' error also passes into the formation energies of charged states, and of those with a shallow or localised carrier.", "The remaining notes are on the crystal's structure and ground state.", "Its volume ends 7% smaller than in the measured structure from which it began. The calculation leaves out thermal and zero-point expansion."]}, "run_times": {"this_property": ["Our DFT code, r²SCAN single point (21 atoms, 36 k-points): 7 s on 4 vCPUs (Intel Xeon).", "Our DFT code, r²SCAN single point (21 atoms, 144 k-points): 12 s on 16 vCPUs (Intel Xeon).", "Our DFT code, r²SCAN single point with band energies, 2 runs (21 atoms): 8 s (105 k-points, bands at 4 k-points) and 10 s (36 k-points, bands at 92 k-points) on 16 vCPUs (Intel Xeon).", "Our DFT code, r²SCAN single point with band energies (21 atoms, 36 k-points, bands at 30 k-points): 13 s on 4 vCPUs (Intel Xeon).", "Our DFT code, HSE06 single point with band energies (21 atoms, 36 k-points, bands at 1 k-point): 2.3 min on 16 vCPUs (Intel Xeon).", "Our DFT code, r²SCAN DFPT Γ-point phonons, permittivity and Born charges with their ground state (21 atoms, 36 k-points): 4.9 min on 16 vCPUs (Intel Xeon).", "pydefect, finite-size charge corrections, 5 runs: 2 to 4 s each on 4 vCPUs (AMD EPYC), summing to 14 s.", "Its runs, timed or not, include those on the perfect crystal, and any on an element, but not those behind its hull of competing phases."]}}